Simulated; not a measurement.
{"fragment": "NiO(dmap)", "formula": "NiC5H12NO2", "abbreviations": {"dmap": "1-dimethylamino-2-propoxide, C5H12NO"}, "face": "Ni(111)", "about": "Part of a network of reactions for the thermal atomic layer deposition of Ni on itself. The slab was cut from the crystal at rev-vdW-DF2's lattice (a = 3.497 Å), and is 6.1 Å thick, with its lowest 50% of atoms held. It's a magnet in rev-vdW-DF2, with up to 0.7 μB on an atom, and the learned potentials that proposed its structures take no spin. In rev-vdW-DF2's tests of this slab with Cl, CO and an adatom, a finer k-mesh than the energies' moved an energy of adsorption by up to 0.01 eV (0.8%), a wider cell (where the site was the same) by 0.007 eV (0.4%), and more held layers by 0.01 eV (0.6%), where the percentages are of those energies' mean size. r²SCAN+rVV10 makes the clean slab a stronger magnet than rev-vdW-DF2 does (0.81 μB an atom against 0.65), and can stand apart on it: counted from CH₄ and H₂, it puts a C atom 0.48 eV higher, against at most 0.13 on the pure metals without spin.", "method": "Plane-wave PAW DFT. rev-vdW-DF2 made the structures and vibrations, from starts that learned potentials proposed, and r²SCAN+rVV10, optB88-vdW and RPBE are single points on those structures. optB88-vdW is close kin to rev-vdW-DF2, so their agreement shows little, and RPBE has no dispersion, so it binds large fragments too weakly. A star marks what is adsorbed. Each fragment is alone in its cell on a clean face, where a film that grows is crowded and rough. Energies are electronic, with no zero-point energy unless they say so. The slab is Ni64, with its lowest 32 atoms held, in a cell of 0.85 nm² by 25 Å, with a dipole correction. Its k-mesh is 2×2 shifted for structures and 3×3 shifted for energies, which are extrapolated from a Gaussian smearing of 0.2 eV. Each energy had a search for lower electronic states. rev-vdW-DF2's also tested for a magnet, and the other methods have spin only where it found one. Free molecules and solids were relaxed in rev-vdW-DF2 too, in cells and meshes of their own, and each method has one cutoff for them and the slab. Atoms count as bonded within 1.22 times the sum of their covalent radii plus 0.1 Å, and hollows of different stacking aren't told apart. Wavenumbers are with the slab held still, so by the reduced mass the stretch of a bond to one of its atoms is too low, by up to about half where that atom is much the lighter.", "search": "The learned potential PET-MAD relaxed 112 starts, which were made by docking it at random sites. It then tried 96 changes to the lowest. Another learned potential relaxed 144 more starts. DFT relaxed 5 of the proposed structures.", "known_errors": ["Against 9 binding energies of H, O and small molecules on Ru, Rh and Ir, derived from measurements, the mean absolute error was 0.33 eV (29% of the mean size) in rev-vdW-DF2, 0.49 (43%) in r²SCAN+rVV10, 0.33 (29%) in optB88-vdW and 0.29 (25%) in RPBE. In rev-vdW-DF2, all of them were too strong. RPBE's error is mostly that of NH₃ and two alkanes, which it binds too weakly or not at all. In rev-vdW-DF2, 7 differences between them of over 0.2 eV (0.61 on average) were 25% off, and 100% had the right sign. So rev-vdW-DF2 missed our pass mark (0.2 eV and 25%, with differences under 50% off and 85% right in sign). Trends between faces are barely tested. No measured case had a halogen, a precursor or a large ligand, or was on Mo or a compound.", "In all 26 whole reactions that were checked against tabulated enthalpies (of metal halides, carbonyls and RuO₄), all four methods put the way from the gaseous precursor to the film too far uphill, by a mean 1.6 to 1.9 eV a molecule (47% to 57% of the mean size). Their spread doesn't show this error, and how it's shared among the steps is unknown.", "A random 75 early fragments were searched again, about three times as hard and from another seed. In rev-vdW-DF2 that found a state over 0.1 eV lower (3% of a mean formation energy) in 6 of them, by at most 0.8 eV. The larger ones among them had had about 50 to 65 starts on PET-MAD, where later ones have 112."], "first_starts_that_became_something_else_on_PET-MAD": {"Ni(dmap)* + O*": 10}, "formation_energy_eV": {"reaction": "Ni(solid) + 5 CH4(g) + 2 H2O(g) + NH3(g) → NiO(dmap)* + 7.5 H2(g)", "rev-vdW-DF2": 3.74, "r²SCAN+rVV10": 3.75, "optB88-vdW": 3.42, "RPBE": 6.58, "range": "3.16 eV, 72% of their mean size (0.33 eV without RPBE)", "signs": "agree"}, "in_rev-vdW-DF2": {"bonded": "Ni to 3 Ni; O to 1 Ni; O to 3 Ni", "bonds_to_the_slab_Å": {"Ni1–Ni(s)": [2.28, 2.48, 2.68], "O8–Ni(s)": [1.96], "O21–Ni(s)": [1.87, 1.93, 1.98]}, "own_bonds_Å": {"C2–C6": 1.52, "Ni1–O8": 1.86, "C6–O8": 1.43, "C6–C9": 1.53, "Ni1–N12": 2.01, "C9–N12": 1.49, "N12–C13": 1.48, "N12–C17": 1.48, "Ni1–O21": 1.85}, "bader_charge_e": -0.68, "bader_charges_e": {"Ni1": 0.67, "C2": 0.01, "C6": 0.49, "O8": -1.0, "C9": 0.29, "N12": -0.93, "C13": 0.29, "C17": 0.31, "O21": -0.96}, "work_function_eV": {"clean": 5.33, "with_it": 3.42}, "d_band_centre_of_the_bonded_atoms_when_clean_eV": -1.46, "moment_of_the_cell_μB": {"clean": 41.45, "with_it": 41.43}, "largest_move_of_a_slab_atom_Å": 0.21, "wavenumbers_cm-1": "53 57 65 98 110 139 144 190 211 232 246 264 266 292 307 328 367 407 412 472 480 491 535 592 814 841 890 911 976 1003 1042 1063 1083 1103 1153 1171 1227 1249 1278 1297 1339 1350 1388 1408 1418 1422 1425 1428 1437 1446 1448 2808 2884 2892 2908 2912 2976 2980 2990 3000 3004 3025 3040", "poses_and_their_eV_above_it_on_the_structures_mesh": [["Ni to 3 Ni; O to 1 Ni; O to 3 Ni", 0.0], ["Ni to 3 Ni; O to 1 Ni; O to 3 Ni", 0.06], ["Ni to 3 Ni; O to 1 Ni; O to 2 Ni", 0.08]], "structure_Å": "Ni1 0.00 0.00 1.94; C2 -2.26 3.03 3.49; H3 -2.99 2.35 3.96; H4 -1.99 3.83 4.20; H5 -2.74 3.50 2.62; C6 -1.03 2.26 3.05; H7 -0.33 2.96 2.55; O8 -1.40 1.21 2.15; C9 -0.33 1.56 4.21; H10 0.09 2.27 4.95; H11 -1.07 0.92 4.72; N12 0.75 0.67 3.69; C13 1.99 1.43 3.46; H14 1.80 2.27 2.79; H15 2.39 1.80 4.42; H16 2.74 0.77 2.98; C17 1.01 -0.46 4.60; H18 0.09 -1.05 4.74; H19 1.78 -1.11 4.16; H20 1.37 -0.10 5.59; O21 0.85 -1.52 1.29; Ni(s) -0.43 -1.00 -0.06; Ni(s) -1.62 1.25 0.20; Ni(s) 0.89 1.24 -0.02; Ni(s) 0.87 -3.11 0.12; Ni(s) 2.15 -0.92 0.08"}, "run_times": ["a search for a fragment's poses with the learned potential PET-MAD (85 atoms): 699 s on 16 vCPUs (AMD EPYC).", "relaxations with a learned potential, and not DFT (85 atoms): 21 s on one shared H100.", "rev-vdW-DF2 relaxation of a slab, 6 runs (64 to 85 atoms): 78 to 684 s each on 16 vCPUs (AMD EPYC, Intel Xeon).", "rev-vdW-DF2 single point on a slab, with a search for lower electronic states, 3 runs (64 to 85 atoms): 123 to 237 s each on 16 vCPUs (AMD EPYC).", "r²SCAN+rVV10 single point on a slab, with a search for lower electronic states, 2 runs (64 to 85 atoms): 679 to 859 s each on 16 vCPUs (AMD EPYC).", "optB88-vdW single point on a slab, with a search for lower electronic states, 2 runs (64 to 85 atoms): 371 to 463 s each on 16 vCPUs (AMD EPYC, Intel Xeon).", "RPBE single point on a slab, with a search for lower electronic states, 2 runs (64 to 85 atoms): 187 to 823 s each on 16 vCPUs (Intel Xeon).", "rev-vdW-DF2 force constants of an adsorbate by finite differences in the DFT code, 4 runs (85 atoms): 800 to 2,397 s each on 16 vCPUs (AMD EPYC, Intel Xeon)."]}